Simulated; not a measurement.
{"series": "XPS lines: Impurities in place of the oxide's cation at interface 1, in a stack of amorphous HfO₂ between TiN(001) electrodes with 5.2 more O per nm², by the element", "what_changes": "the element. The atom with the hole differs too, as each member says", "about": "These values are gathered from the members' own records, and the series may have further members that aren't given here. A pair of members is compared in the methods that have both. The methods disagree on it if two put it in opposite orders, each by more than any stated margin, and it's otherwise too close to tell if one is within that margin. Signs are counted likewise. A percentage is null where the mean size is within the margin. Agreement between methods doesn't show that they're right.", "quantities": [{"quantity": "the change that the defect makes in an atom's N 1s binding energy, in eV", "methods_and_checks": ["XPS binding energies by ΔSCF in VASP 6.6.1, with plane waves to 420 eV and PAW potentials, in the meta-GGA r²SCAN, the meta-GGA LAK and the GGA PBEsol, each self-consistent. A binding energy is the total energy with one core electron taken from one atom, less the ground state's, with the atoms held. The valence electrons relax about the hole. The hole is spherical and has no spin, and the other core electrons are frozen, so there are no multiplets, spin–orbit splittings, satellites or widths. The structures were relaxed beforehand in our DFT code's r²SCAN. The runs have the one k-point (¼, ¼, 0), 0.2 eV of Gaussian smearing and no spin. The electron goes to the Fermi level, so the cell stays neutral. The hole's periodic images are removed by this study's own model of a Gaussian charge between grounded plates, with the oxide's calculated optical permittivity. The metal's electrons screen the hole, partly on its own atom, whose gain is counted in the bands within about 1 eV of the Fermi level. Holes are made only in the metal and within about 5.5 Å of it, since in so small a cell a further one and its images can pull the oxide's conduction band down to the Fermi level. The defect has the lowest form that a search found near its site, from starts that were built by rule or proposed by learned potentials. It's named as it was built, and its bonds show what it became. Only a few of the added and near atoms have a hole. Most near ones were picked for a bond to an added atom or for the largest change of their potential in our DFT code, so they aren't typical. The Fermi level sets its charge. Its own images are removed by that model too, with the static permittivity and a charge that is fitted to the far atoms' levels. Each binding energy is calculated as a difference from the same line in a gas, and put on an absolute scale by the measured N 1s at 405.56 eV in NH₃ (as given in Huang, J. Chem. Theory Comput., 20, 7990, 2024). A shift uses no measured value. Against measurements, this study's HSE06 values (r²SCAN's at metals) were off on average by 0.32 eV (28.4%) in 55 shifts of atoms at interfaces or defects (with the right sign in 50 of the 51 of 0.3 eV or more), 0.33 eV (12.1%) in 16 shifts between layers (with the right sign in 16 of the 16 of 0.3 eV or more) and 0.42 eV (42% of a typical shift of 1 eV) in 38 lines counted from another element's or from a metal's Fermi level. Our marks are 25% with nine right signs in ten for each of the first two groups, and 0.5 eV for the third. By those, the first misses. Without GeO₂'s values, whose miss led us to change Ge's PAW file, the first group was 0.29 eV (26.6%) off, and the first misses. 49 more measured values have no calculated one. A measured peak's assignment to a bonding is itself often inferred, and some were measured on another shell, as Ga's and Ge's 3d. As a test of the frozen core, HSE06's shifts between gas molecules were set against all-electron ΔSCF in PySCF: N 1s was, on average over 5 shifts, 0.07 eV (2%) off. Each value is one atom's, in one small model, and atoms of one bonding differ by a few tenths of an eV in a glass. The core is frozen but for the hole."], "members": [{"member": "Al in place of Hf (built at Hf191), 3.1 Å into the amorphous HfO₂ from the electrode's outer plane at interface 1: N105, 3.5 Å from the defect's centre, with bonds to five Ti", "note": "With the defect, 8 bonds beyond the defect's own atoms have formed or broken, so the changes include a rearrangement of the stack.", "r²SCAN": -0.17, "LAK": -0.16, "PBEsol": -0.17}, {"member": "La in place of Hf (built at Hf191), 2.9 Å into the amorphous HfO₂ from the electrode's outer plane at interface 1: N105, bonded to the added La, with bonds to five Ti and one La", "note": "With the defect, O286 lies 1.4 Å from its own site in the clean stack; 9 bonds beyond the defect's own atoms have formed or broken, so the changes include a rearrangement of the stack.", "r²SCAN": -0.06, "LAK": -0.06, "PBEsol": -0.06}, {"member": "Mg in place of Hf (built at Hf191), 3.1 Å into the amorphous HfO₂ from the electrode's outer plane at interface 1: N105, 3.4 Å from the defect's centre, with bonds to five Ti", "r²SCAN": -0.24, "LAK": -0.23, "PBEsol": -0.24}, {"member": "Si in place of Hf (built at Hf191), 3.1 Å into the amorphous HfO₂ from the electrode's outer plane at interface 1: N105, 3.5 Å from the defect's centre, with bonds to five Ti", "r²SCAN": -0.18, "LAK": -0.18, "PBEsol": -0.19}, {"member": "Ti in place of Hf (built at Hf191), 2.6 Å into the amorphous HfO₂ from the electrode's outer plane at interface 1: N105, 2.7 Å from the defect's centre, with bonds to five Ti", "r²SCAN": -0.06, "LAK": -0.06, "PBEsol": -0.06}], "agreement": {"margin": 0.1, "all methods": {"on_each_member's_sign": {"agree": 3, "disagree": 0, "too_close_to_tell": 2}, "on_each_pair's_order": {"agree": 4, "disagree": 0, "too_close_to_tell": 6}}, "LAK against r²SCAN": {"on_each_member's_sign": {"agree": 3, "disagree": 0, "too_close_to_tell": 2}, "on_each_pair's_order": {"agree": 4, "disagree": 0, "too_close_to_tell": 6}, "mean_difference": 0.004, "mean_absolute_difference_as_percent_of_the_mean_size": 2.8, "mean_absolute_difference_in_changes_between_members_as_percent_of_their_mean_size": null}, "PBEsol against r²SCAN": {"on_each_member's_sign": {"agree": 3, "disagree": 0, "too_close_to_tell": 2}, "on_each_pair's_order": {"agree": 6, "disagree": 0, "too_close_to_tell": 4}, "mean_difference": -0.002, "mean_absolute_difference_as_percent_of_the_mean_size": 1.4, "mean_absolute_difference_in_changes_between_members_as_percent_of_their_mean_size": null}}}, {"quantity": "the change that the defect makes in an atom's O 1s binding energy, in eV", "methods_and_checks": ["XPS binding energies by ΔSCF in VASP 6.6.1, with plane waves to 420 eV and PAW potentials, in the meta-GGA r²SCAN, the meta-GGA LAK and the GGA PBEsol, each self-consistent. A binding energy is the total energy with one core electron taken from one atom, less the ground state's, with the atoms held. The valence electrons relax about the hole. The hole is spherical and has no spin, and the other core electrons are frozen, so there are no multiplets, spin–orbit splittings, satellites or widths. The structures were relaxed beforehand in our DFT code's r²SCAN. The runs have the one k-point (¼, ¼, 0), 0.2 eV of Gaussian smearing and no spin. The electron goes to the Fermi level, so the cell stays neutral. The hole's periodic images are removed by this study's own model of a Gaussian charge between grounded plates, with the oxide's calculated optical permittivity. The metal's electrons screen the hole, partly on its own atom, whose gain is counted in the bands within about 1 eV of the Fermi level. Holes are made only in the metal and within about 5.5 Å of it, since in so small a cell a further one and its images can pull the oxide's conduction band down to the Fermi level. The defect has the lowest form that a search found near its site, from starts that were built by rule or proposed by learned potentials. It's named as it was built, and its bonds show what it became. Only a few of the added and near atoms have a hole. Most near ones were picked for a bond to an added atom or for the largest change of their potential in our DFT code, so they aren't typical. The Fermi level sets its charge. Its own images are removed by that model too, with the static permittivity and a charge that is fitted to the far atoms' levels. Each binding energy is calculated as a difference from the same line in a gas, and put on an absolute scale by the measured O 1s at 539.9 eV in H₂O (as given in Huang, J. Chem. Theory Comput., 20, 7990, 2024). A shift uses no measured value. Against measurements, this study's HSE06 values (r²SCAN's at metals) were off on average by 0.32 eV (28.4%) in 55 shifts of atoms at interfaces or defects (with the right sign in 50 of the 51 of 0.3 eV or more), 0.33 eV (12.1%) in 16 shifts between layers (with the right sign in 16 of the 16 of 0.3 eV or more) and 0.42 eV (42% of a typical shift of 1 eV) in 38 lines counted from another element's or from a metal's Fermi level. Our marks are 25% with nine right signs in ten for each of the first two groups, and 0.5 eV for the third. By those, the first misses. Without GeO₂'s values, whose miss led us to change Ge's PAW file, the first group was 0.29 eV (26.6%) off, and the first misses. 49 more measured values have no calculated one. A measured peak's assignment to a bonding is itself often inferred, and some were measured on another shell, as Ga's and Ge's 3d. Of the shifts in the first two groups, O's 12 were 0.50 eV (32.1%) off. As a test of the frozen core, HSE06's shifts between gas molecules were set against all-electron ΔSCF in PySCF: O 1s was, on average over 15 shifts, 0.02 eV (1%) off. Each value is one atom's, in one small model, and atoms of one bonding differ by a few tenths of an eV in a glass. The core is frozen but for the hole."], "members": [{"member": "Al in place of Hf (built at Hf191), 3.1 Å into the amorphous HfO₂ from the electrode's outer plane at interface 1: O286, bonded to the added Al, with bonds to two Hf and one Al", "note": "With the defect, 8 bonds beyond the defect's own atoms have formed or broken, so the changes include a rearrangement of the stack.", "r²SCAN": 0.05, "LAK": 0.06, "PBEsol": 0.05}, {"member": "La in place of Hf (built at Hf191), 2.9 Å into the amorphous HfO₂ from the electrode's outer plane at interface 1: O286, bonded to the added La, with bonds to three Hf and one La", "note": "With the defect, O286 lies 1.4 Å from its own site in the clean stack; 9 bonds beyond the defect's own atoms have formed or broken, so the changes include a rearrangement of the stack.", "r²SCAN": 0.63, "LAK": 0.65, "PBEsol": 0.56}, {"member": "Mg in place of Hf (built at Hf191), 3.1 Å into the amorphous HfO₂ from the electrode's outer plane at interface 1: O286, bonded to the added Mg, with bonds to two Hf and one Mg", "r²SCAN": -0.46, "LAK": -0.45, "PBEsol": -0.44}, {"member": "Si in place of Hf (built at Hf191), 3.1 Å into the amorphous HfO₂ from the electrode's outer plane at interface 1: O286, bonded to the added Si, with bonds to two Hf and one Si", "r²SCAN": 0.76, "LAK": 0.8, "PBEsol": 0.73}, {"member": "Ti in place of Hf (built at Hf191), 2.6 Å into the amorphous HfO₂ from the electrode's outer plane at interface 1: O286, bonded to the added Ti, with bonds to two Hf and one Ti", "r²SCAN": 0.06, "LAK": 0.05, "PBEsol": 0.05}], "agreement": {"margin": 0.1, "all methods": {"on_each_member's_sign": {"agree": 3, "disagree": 0, "too_close_to_tell": 2}, "on_each_pair's_order": {"agree": 9, "disagree": 0, "too_close_to_tell": 1}}, "LAK against r²SCAN": {"on_each_member's_sign": {"agree": 3, "disagree": 0, "too_close_to_tell": 2}, "on_each_pair's_order": {"agree": 9, "disagree": 0, "too_close_to_tell": 1}, "mean_difference": 0.014, "mean_absolute_difference_as_percent_of_the_mean_size": 4.6, "mean_absolute_difference_in_changes_between_members_as_percent_of_their_mean_size": 3.6}, "PBEsol against r²SCAN": {"on_each_member's_sign": {"agree": 3, "disagree": 0, "too_close_to_tell": 2}, "on_each_pair's_order": {"agree": 9, "disagree": 0, "too_close_to_tell": 1}, "mean_difference": -0.018, "mean_absolute_difference_as_percent_of_the_mean_size": 6.6, "mean_absolute_difference_in_changes_between_members_as_percent_of_their_mean_size": 7.0}}}]}